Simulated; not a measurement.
{"formula": "Rh2In3", "space_group": "P-3m1", "property": "electric field gradients and quadrupole couplings", "method": {"name": "r²SCAN", "program": "dft", "known_error": "In our tests on 74 crystals, 83 quadrupole couplings of various elements lay typically 10% from the measured ones, and within 25% four times in five, though small ones can be far off."}, "notes": ["The gradients are for atoms at rest. Vzz is the tensor's principal value of largest size. A coupling is the size of eQVzz/h, for the isotope's tabulated quadrupole moment Q (Stone, IAEA, INDC(NDS)-0833, 2021). A site's number counts its element's sites in the structure's order.", "Spin–orbit coupling is left out, which can move the gradients at and beside In. In our tests it moved some heavy elements' by next to nothing, and Bi's in Bi₂Se₃ by over half."], "caution": "Some of these results are doubtful; see the notes after them.", "structure": {"cell": {"a": 4.487, "c": 5.496}, "sites": [["Rh", "2d", "1/3", "2/3", 0.1499], ["In", "1a", 0, 0, 0], ["In", "2d", "1/3", "2/3", 0.6465]], "relaxed_in": "r²SCAN", "starting_structure": "a calculated one from the Alexandria database"}, "values": {"sites": {"Rh": {"Vzz_1e21_V_per_m2": -1.35, "asymmetry": 0.0}, "In1": {"Vzz_1e21_V_per_m2": 18.6, "asymmetry": 0.0, "Vzz_axis": "along c", "isotope": "115In", "quadrupole_coupling_size_MHz": 348, "highest_NQR_line_MHz": 57.9}, "In2": {"Vzz_1e21_V_per_m2": -12.1, "asymmetry": 0.0, "Vzz_axis": "along c (towards a neighbouring Rh)", "isotope": "115In", "quadrupole_coupling_size_MHz": 225, "highest_NQR_line_MHz": 37.6}}}, "ground_state": {"method": "r²SCAN", "program": "dft", "energy_above_hull_meV_per_atom": 19, "magnetic_order": "none"}, "notes_on_the_results": {"notes": ["By Löwdin's projections, In1's p orbital along the axis of Vzz holds 0.53 electrons, and the two across it 0.72 each on average; In2's p orbital along the axis of Vzz holds 0.76 electrons, and the two across it 0.62 each on average. These counts move charge from anions to cations, so they compare only between sites with like neighbours, and to about 0.03 electron. In our tests an imbalance of under 0.2 electron followed the gradient poorly.", "At Rh, a coarser mesh of k-points may change the gradient by up to a quarter, or by 0.04 × 10²¹ V/m² where it is small."]}, "run_times": {"this_property": ["r²SCAN single point with electric field gradients (5 atoms, 3,888 k-points): 7 s on 16 vCPUs (AMD EPYC).", "r²SCAN single point with electric field gradients (5 atoms, 2,304 k-points): 17 s on 4 vCPUs (AMD EPYC).", "r²SCAN single point (5 atoms, 972 k-points): 8 s on 4 vCPUs (AMD EPYC).", "Together these used 3.5 vCPU-minutes."]}}